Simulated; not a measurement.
{"formula": "C12H11ClN2O", "space_group": "P2_1", "property": "effective masses", "method": {"name": "r²SCAN+rVV10 without spin–orbit coupling or phonons, as the bare bands' conductivity masses, averaged over each edge's carriers at 300 K", "program": "The DFT code and BoltzTraP2 26.3.1"}, "notes": ["A carrier's mass is the harmonic mean over directions.", "The distance to the next band is the least at one k-point, among the states within 0.1 eV of the edge.", "A density-of-states mass gives the effective density of states at 300 K, and can lie under the conductivity mass where a band isn't parabolic.", "Values are capped at 50 mₑ. A heavier mass is only rough, and the interpolation's noise can make it far too light.", "Coordinates of k are in the reciprocal axes of the conventional cell.", "The remaining notes are on the crystal's structure and ground state.", "In a crystal of molecules, the gap in r²SCAN+rVV10 was typically 35 to 45% narrower than by G₀W₀ in our tests."], "caution": "Some of these results are doubtful; see the notes after them.", "structure": {"cell": {"a": 6.887, "b": 6.885, "c": 11.138, "beta": 97.41}, "sites": [["C", "2a", 0.0323, -0.001, 0.1711], ["C", "2a", 0.0094, 0.7007, 0.8521], ["C", "2a", 0.065, 0.3401, 0.3977], ["C", "2a", 0.1472, 0.3495, 0.1813], ["C", "2a", 0.1107, 0.373, 0.5212], ["C", "2a", 0.197, 0.3825, 0.3161], ["C", "2a", 0.2305, 0.9308, 0.2238], ["C", "2a", 0.1915, 0.7519, 0.9059], ["C", "2a", 0.2901, 0.4546, 0.5661], ["C", "2a", 0.3776, 0.4611, 0.3645], ["C", "2a", 0.3381, 0.6062, 0.9347], ["C", "2a", 0.424, 0.5, 0.4873], ["H", "2a", 0.0063, 0.3339, 0.5821], ["H", "2a", 0.0766, 0.7794, 0.6365], ["H", "2a", 0.1008, 0.4879, 0.138], ["H", "2a", 0.2277, 0.7751, 0.2394], ["H", "2a", 0.2801, 0.305, 0.1444], ["H", "2a", 0.2314, 0.9013, 0.9279], ["H", "2a", 0.279, 1.0036, 0.3094], ["H", "2a", 0.3377, 0.9632, 0.1621], ["H", "2a", 0.3275, 0.4807, 0.6623], ["H", "2a", 0.3739, 0.3101, 0.9367], ["H", "2a", 0.4351, 1.064, 0.4811], ["O", "2a", 0.4886, 0.1317, 0.0189], ["N", "2a", 0.1001, 0.3638, 0.8568], ["N", "2a", 0.2778, 0.4207, 0.9057], ["Cl", "2a", 0.4466, 1.0125, 0.7298]], "relaxed_in": "r²SCAN+rVV10", "starting_structure": "a measured one from the Crystallography Open Database"}, "values": {"electron_mass_mₑ": 32, "electron_masses_by_direction_mₑ": {"at 3° from the normal to the bc plane": 16, "along b": 43, "at 3° from c": "over 50"}, "electron_density_of_states_mass_mₑ": 18, "effective_density_of_conduction_states_at_300_K_per_cm3": 1.9e+21, "conduction_bottom_at": "zone-boundary point k = (0, 0, 0.5)", "distance_to_the_next_conduction_band_eV": 0.0, "hole_mass_mₑ": 9.1, "hole_masses_by_direction_mₑ": {"along a": 5.4, "along b": 7.3, "normal to the ab plane": "over 50"}, "hole_density_of_states_mass_mₑ": 7.6, "effective_density_of_valence_states_at_300_K_per_cm3": 5.3e+20, "valence_top_at": "zone-boundary point k = (0.5, 0, 0)", "distance_to_the_next_valence_band_eV": 0.01}, "ground_state": {"method": "r²SCAN+rVV10", "program": "dft", "energy_above_hull_meV_per_atom": 252, "magnetic_order": "none"}, "notes_on_the_results": {"notes": ["Electrons, whose edge lies at the zone-boundary point k = (0, 0, 0.5): 16.2 mₑ at 3° from the normal to the bc plane, 42.7 along b and 110 at 3° from c, with a harmonic mean of 31.8. Their density-of-states mass, with all bands and valleys, is 17.7 mₑ. At the edge's own wavevector, the next band lies 0.05 eV higher. Among the states within 0.1 eV of the edge, that vertical distance falls to zero.", "Holes, whose edge lies at the zone-boundary point k = (0.5, 0, 0): 5.41 mₑ along a, 7.27 along b and 150 normal to the ab plane, with a harmonic mean of 9.12. Their density-of-states mass, with all bands and valleys, is 7.65 mₑ. At the edge's own wavevector, the next band lies 0.12 eV lower. Among the states within 0.1 eV of the edge, that vertical distance falls to about 0.01 eV.", "HSE06 puts the valence top at zone-boundary point k = (0, 0, 0.5), so the holes' masses may differ from these.", "The remaining notes are on the crystal's structure and ground state.", "The crystal's relaxation moved far from the starting structure.", "Its volume ends 8% smaller than in the measured structure from which it began. The calculation leaves out thermal and zero-point expansion."], "on_the_method": {"known_error": "We have no test on crystals of molecules or on bands as narrow as its electrons' and holes', whose masses depend strongly on the functional, and whose real carriers often hop as small polarons."}}, "run_times": {"this_property": ["r²SCAN+rVV10 single point with band energies, 5 runs (54 atoms, 18 k-points): from 20 s (bands at 32 k-points) to 82 s (bands at 320 k-points) on 16 vCPUs (AMD EPYC), summing to 4.6 min.", "BoltzTraP2, band interpolation and Boltzmann transport (54 atoms, 8 bands, 289 irreducible k-points): 3 s on 4 vCPUs (AMD EPYC).", "Together these used 74 vCPU-minutes."]}}